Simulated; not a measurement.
{"formula": "NiCr2Se4", "space_group": "C2/m", "property": "surface energy and band edges", "of": {"face": "(2 0 -1)", "termination": "Se, with Cr at 0.27 Å beneath it as cut"}, "method": {"name": "r²SCAN on a slab, with HSE06 for the band edges that are marked so", "program": "dft", "known_error": "Magnets with a gap are untested, and on ten faces of other crystals ionisation energies were on average 0.8 eV too low in r²SCAN and 0.4 eV off in HSE06, and up to 1.7 and 1.1 too low."}, "notes": ["The slab was started in the crystal's magnetic order, and no other was tried at the face.", "The moments are sizes, for each element's outermost atoms, however deep those lie. Each is within a sphere whose radius is about 0.4 of its atom's shortest bond, so a change in that bond at the face changes the value by that alone.", "The cut breaks 8.3 Cr–Se (2.56 Å) bonds per nm², for the two new faces together.", "The slab's atoms weren't shaken in DFT, so any distortion that orders the orbitals at the face may have been missed. In our tests with a U on six faces whose ions have a choice of orbitals, shaking lowered two surface energies, by 12 and 23%.", "The slab is bare and stoichiometric. A learned potential (PET-OMat) chose its cut and starting positions, from which r²SCAN relaxed it, with its middle held. A reconstruction may have been missed.", "The remaining notes are on the crystal's structure and ground state.", "r²SCAN's large moments can open a gap in a chalcogenide or pnictide of Fe, Co or Ni that is really a metal, as FeSe is, though a real gap may also be over twice as wide.", "r²SCAN can choose the wrong magnetic order, or give one to a crystal that really has none."], "values": {"surface_energy_J_per_m2": 0.45, "ionisation_energy_eV": 5.34, "electron_affinity_eV": 5.09, "ionisation_energy_hse06_eV": 5.65, "electron_affinity_hse06_eV": 4.66, "gap_at_face_eV": 0.25, "tensile_surface_stress_averaged_over_directions_N_per_m": 1.1, "outer_atoms_move_out_from_slab_middle_A": {"Se": 0.03}, "moment_within_spheres_of_topmost_atoms_μB": {"Cr": 2.77, "Ni": 1.28}, "their_moment_within_spheres_in_the_crystal_μB": {"Cr": 2.81, "Ni": 1.27}}, "structure": {"cell": {"a": 13.06, "b": 3.639, "c": 6.237, "beta": 117.44}, "sites": [["Ni", "2a", 0, 0, 0], ["Cr", "4i", 0.2597, 0, 0.2793], ["Se", "4i", 0.1196, 0, 0.4489], ["Se", "4i", 0.3672, 0, 0.0248]], "relaxed_in": "r²SCAN", "starting_structure": "a calculated one from the Materials Project", "slab": {"atoms": 42, "thickness_A": 16.3, "surface_cell": {"a": 3.64, "b": 13.27, "gamma": 90.0}}}, "ground_state": {"method": "r²SCAN", "program": "dft", "energy_above_hull_meV_per_atom": 4, "magnetic_order": "antiferromagnetic"}, "run_times": {"this_property": ["The learned potential PET-OMat, first guess at the structure, which DFT may not use (14 atoms): 10 s on 4 vCPUs (AMD EPYC).", "The learned potential PET-OMat, screening and relaxations of candidate slabs, 3 runs (at most 96 atoms): from 97 s (1 face) to 4.2 min (15 faces) on 16 vCPUs (AMD EPYC), summing to 8.4 min.", "r²SCAN relaxation in a fixed cell, 11 runs (spin-polarised, cell with vacuum): from 34 s (28 atoms, 14 k-points, 5 steps) to 37 min (84 atoms, 15 k-points, 18 steps) on 16 vCPUs (AMD EPYC), summing to 87 min.", "r²SCAN single point, 16 runs (spin-polarised): from 16 s (28 atoms, 10 k-points, cell with vacuum) to 13 min (84 atoms, 40 k-points, cell with vacuum) on 16 vCPUs (AMD EPYC), summing to 48 min.", "r²SCAN single point with band energies, 2 runs (spin-polarised): 10 s (14 atoms, 100 k-points, bands at 1 k-point) and 2.0 min (42 atoms, 24 k-points, bands at 21 k-points, cell with vacuum) on 16 vCPUs (AMD EPYC).", "r²SCAN single point with band energies (14 atoms, 36 k-points, bands at 1 k-point, spin-polarised): 16 s on 4 vCPUs (AMD EPYC).", "HSE06 single point with band energies, 2 runs (14 atoms, 36 k-points, bands at 4 k-points, spin-polarised): 53 to 60 s each on 16 vCPUs (AMD EPYC).", "PBEsol+U single point, 6 runs (14 atoms, 15 k-points, spin-polarised): 10 to 36 s each on 4 vCPUs (Intel Xeon), summing to 2.6 min.", "PBEsol+U search for the lowest filling of the orbitals (14 atoms, 15 k-points, spin-polarised, light settings): 1.7 min on 4 vCPUs (Intel Xeon).", "HSE06 single point with band energies (14 atoms, 36 k-points, bands at 5 k-points, spin-polarised): 78 s on 16 vCPUs (Intel Xeon).", "HSE06 single point, 2 runs (28 atoms, spin-polarised, cell with vacuum): 3.9 min (10 k-points) and 6.1 min (12 k-points) on 16 vCPUs (AMD EPYC).", "HSE06 single point (56 atoms, 6 k-points, spin-polarised, cell with vacuum): 11 min on 32 vCPUs (AMD EPYC).", "HSE06 single point, with its SCF unconverged (56 atoms, 6 k-points, spin-polarised, cell with vacuum): 28 min on 32 vCPUs (AMD EPYC).", "HSE06 single point, unfinished (56 atoms, 6 k-points, spin-polarised, cell with vacuum): 5.0 h on 32 vCPUs (AMD EPYC).", "Together these used 224 vCPU-hours.", "These runs were for 4 cuts of its faces together."]}}